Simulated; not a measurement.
{"formula": "Pt6Zn5Si", "space_group": "Immm", "property": "Bader charges", "method": {"name": "r²SCAN, with Bader's analysis of the density", "program": "our DFT code", "known_error": "In our tests on over 100 crystals, our DFT code's and VASP's mean charges of an element differed by 0.01 e in the median, and by about 0.3 e at most, in perchlorates, where our DFT code's match a calculation with all the electrons."}, "notes": ["Sites are numbered by element in the order of the structure's list, and are given only where an element's atoms differ by 0.05 e or more.", "A Bader charge is not an oxidation state: in a salt it's usually smaller, and in an alloy it also counts how the atoms share the space.", "Our own script averages the atoms' charges, and gives any maximum of the density on a bond between two like atoms of a non-metal or metalloid to those atoms.", "Electrons between the atoms, as in an electride, count as an atom's unless the density has a maximum there.", "The values leave out spin–orbit coupling."], "structure": {"cell": {"a": 4.034, "b": 7.018, "c": 11.955}, "sites": [["Pt", "4g", 0, 0.2818, 0], ["Pt", "8l", 0, 0.2325, 0.3369], ["Zn", "2b", 0, 0.5, 0.5], ["Zn", "4i", 0, 0, 0.1549], ["Zn", "4j", 0.5, 0, 0.3141], ["Si", "2c", 0.5, 0.5, 0]], "relaxed_in": "r²SCAN", "starting_structure": "a calculated one from the Alexandria database"}, "values": {"mean_charges_e": {"Pt": -0.75, "Zn": 0.65, "Si": 1.26}, "charges_of_unlike_sites_e": {"Zn1": 0.62, "Zn2": 0.65, "Zn3": 0.68}, "mean_basin_volumes_Å3": {"Pt": 18.2, "Zn": 10.3, "Si": 8.8}}, "ground_state": {"method": "r²SCAN", "program": "our DFT code", "energy_above_hull_meV_per_atom": 24, "magnetic_order": "none"}, "run_times": {"this_property": ["Our DFT code, r²SCAN single point with Bader charges (12 atoms, 540 k-points): 17 s on 16 vCPUs (AMD EPYC)."]}}